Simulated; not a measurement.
{"material": "amorphous SiO₂/largely crystalline HfO₂ with an oxide layer of 50% Dy and 50% La, at 3.6×10¹⁴ cations/cm²", "family": "thinner and thicker dipole layers between amorphous silica and largely crystalline hafnia", "design": {"dopant": "La", "codopant": "Dy", "share": 50, "cations": 4}, "added_cations_1e14_per_cm2": {"Dy": 1.81, "La": 1.81}, "method": "Learned potentials made this structure. NEP89 quenched the two films, and PET-MAD relaxed them, and then, with every mass set to 25 u, melted the middle of the stack at 5000 K, held it at 3200 K for 4.5 ps, cooled it to 1400 K in 9 ps and then to 100 K, and relaxed it. r²SCAN in our DFT code at 500 eV (PAW, Γ point, dipole correction) then relaxed it for up to 12 steps, towards 0.12 eV/Å. Atoms tagged 0 stayed where the potentials put them, and those tagged 2 moved as one body. The undoped stacks' and crystalline oxides' values were calculated beforehand in our DFT code, with the same PAW files. A threshold shift is the vacuum step of a blank, which is the same stack with a layer of HfO₂, less this stack's. The learned potential is poor for open 4f shells, so it melted Y in place of Dy, and only the DFT relaxation tells the two apart. There Dy is trivalent, with its 4f electrons held in the core, so their levels are left out of the gap. The blank's layer has as many cations as this one. What HSE06 adds to the blank is taken from a blank with eight. No cell was tested for whether bonds still join the silica to the hafnia.", "check_against_measurements": "At this dose the method failed its check. With La, Al and Y, mean shifts from the blank were 0.165 V off, where predicting no shift gives 0.166, though the three came out in the measured order. From the stack with no layer, which wasn't the check's zero, they were 0.05 V off. The measured values were interpolated or scaled from other doses, and the other elements and quantities are unchecked at this one. Measured with Dy alone, in other stacks: about −0.25 V from a 1 nm cap, of which an unknown share reached the interface (Van Elshocht et al., Journal of Vacuum Science and Technology B 27, 209, 2009). Measured with La alone, in other stacks: −55 mV for each 10¹⁴/cm² (Suarez-Segovia et al., IEEE Electron Device Letters), and −0.35 V from a cap of unknown dose (Sato et al., VLSI Symposium 2008).", "limits": "There is no silicon channel, gate metal or fixed charge, and the layer was put at the interface by hand. The potentials have no explicit long-range electrostatics. PET-MAD's energies favour large dipoles more than r²SCAN's do, so it probably exaggerates differences between layers. The slab's free faces can set its gap. The melt's height is fixed by an assumed volume for each oxide, which the added thickness mostly repeats.", "note": "This is one small glass. Its step scatters from glass to glass by 0.6 to 1.2 V, depending on the layer, so only the mean of many is a prediction. A state's shares are as our DFT code divides it among the atoms, and another division would give other shares.", "caution": "Some of these results are doubtful; see the notes after them.", "zero_of_the_shifts": "The blank only adds HfO₂ to HfO₂, which should shift nothing, yet its vacuum step lies 0.21 ± 0.05 V from that of the stack with no layer, for an unknown cause. So the zero of these shifts is unsure by about that much, and those from the blank were mostly more negative than the measured ones.", "threshold_shift_of_all_cells_V": {"mean": -0.312, "standard_error": 0.072, "cells": 128, "mean_from_the_stack_with_no_layer": -0.099}, "r2SCAN": {"vacuum_step_hafnia_less_silica_eV": -0.886, "slab_gap_eV": 4.182, "highest_filled_state_shares": {"O": 0.95, "Si": 0.0, "Hf": 0.05, "La": 0.0, "Dy": 0.0}, "lowest_empty_state_shares": {"O": 0.41, "Si": 0.0, "Hf": 0.58, "La": 0.01, "Dy": 0.0}, "threshold_shift_V": -0.174, "largest_force_left_eV_per_angstrom": 0.054, "dopants": {"Dy": {"effective_coordination_number": 4.86, "oxygen_bond_angstrom": 2.251, "share_of_its_oxygens_on_Si": 0.4, "share_of_its_oxygens_on_Hf": 0.8}, "La": {"effective_coordination_number": 4.65, "oxygen_bond_angstrom": 2.404, "share_of_its_oxygens_on_Si": 0.5, "share_of_its_oxygens_on_Hf": 0.5}}, "Si_O_Si_bridges": 43, "oxygens_on_one_Si": 10, "O_O_bonds": 0}, "structure_from_the_learned_potentials": {"cell_angstrom": [10.5, 10.5, 28.0], "elements": "O O Si O O O O Si Si O O Si O O O Si O O Si Si Si O O Si O O O Si O O Si Si O O O O O Si Si O O O Si Si O O Si O O Si O O O O O O O O O Si O Si Si O O O O Si Si O O Si Hf O O O Hf Hf O O O Hf O Hf O Hf Hf O O Hf Hf O O O O Hf O O O O Hf Hf O Hf Hf O O O O O O O O O Hf Hf Hf Hf O O O O O Hf O O Hf O O O O Hf O O O Hf Hf O O O Hf O O O La O La O Dy Dy O O O O", "tags": "1000101110101100011011011111001100111011010100010001010111100101000010001122121211112122222221222112121221121122111212221221111111121222112212211111111111", "positions_angstrom": [[1.957, 1.076, 10.573], [0.514, 7.755, 8.008], [7.578, 5.099, 6.047], [5.448, 2.96, 7.401], [9.963, 2.447, 10.642], [6.96, 9.418, 5.83], [10.492, 8.515, 11.12], [8.47, 2.1, 11.232], [3.054, 0.3, 9.552], [1.35, 4.02, 5.462], [3.73, 6.961, 16.657], [0.034, 3.964, 6.447], [0.917, 1.893, 12.75], [6.797, 7.27, 13.627], [3.249, 5.728, 5.693], [6.077, 6.374, 8.301], [7.47, 6.648, 5.473], [9.648, 6.518, 9.545], [0.977, 2.277, 11.131], [3.808, 7.034, 6.457], [5.816, 3.483, 11.089], [7.418, 3.232, 10.81], [5.039, 7.69, 5.628], [10.127, 2.195, 13.774], [1.39, 5.951, 12.498], [7.877, 0.717, 10.633], [5.249, 2.276, 11.971], [5.06, 6.111, 11.165], [6.71, 7.757, 7.734], [0.316, 5.029, 7.638], [8.048, 0.064, 9.155], [4.663, 9.224, 11.755], [4.504, 6.445, 7.831], [2.979, 3.756, 7.534], [10.149, 1.148, 14.98], [4.205, 10.039, 10.412], [8.744, 1.955, 12.867], [4.164, 3.02, 8.358], [9.246, 7.931, 10.291], [10.18, 3.722, 14.257], [4.05, 3.232, 5.21], [1.7, 5.932, 9.703], [5.555, 2.891, 5.795], [10.162, 4.879, 15.443], [9.461, 0.794, 8.641], [3.743, 1.508, 8.766], [9.966, 0.881, 7.111], [8.465, 9.013, 9.304], [0.534, 10.145, 6.799], [2.902, 4.169, 5.943], [2.411, 9.718, 8.538], [6.024, 6.259, 9.87], [6.595, 4.036, 5.283], [3.608, 5.452, 11.172], [0.008, 2.388, 6.835], [3.54, 9.765, 12.797], [8.091, 7.63, 11.442], [4.735, 7.64, 11.549], [5.527, 9.181, 15.476], [0.559, 6.25, 8.649], [9.084, 4.483, 5.881], [7.419, 8.421, 12.687], [1.488, 8.949, 7.453], [4.865, 3.623, 9.731], [8.576, 0.774, 6.301], [6.12, 1.372, 5.62], [6.996, 5.216, 7.582], [7.029, 0.372, 6.556], [2.024, 5.32, 11.181], [2.605, 8.134, 6.567], [6.599, 0.377, 8.18], [6.583, 7.89, 6.109], [4.208, 10.328, 18.591], [6.111, 2.564, 15.486], [6.417, 5.512, 22.782], [1.498, 0.264, 20.976], [4.766, 3.679, 18.797], [2.609, 9.011, 21.258], [6.91, 6.576, 16.693], [9.275, 3.762, 20.777], [7.809, 0.232, 16.785], [4.052, 2.08, 16.067], [3.343, 3.227, 14.45], [6.773, 4.326, 16.015], [3.975, 2.014, 22.746], [1.776, 3.67, 17.967], [0.023, 0.261, 22.363], [4.028, 0.265, 20.782], [9.224, 2.014, 22.737], [2.612, 2.014, 21.267], [7.859, 5.511, 21.254], [9.222, 5.517, 22.733], [6.419, 9.007, 22.782], [5.259, 8.617, 18.466], [1.166, 2.012, 22.79], [5.274, 0.258, 22.367], [4.026, 3.761, 20.783], [7.895, 8.888, 19.096], [4.983, 1.674, 18.003], [6.745, 3.759, 20.975], [3.626, 7.105, 18.584], [5.272, 7.259, 22.36], [1.11, 4.839, 16.243], [5.273, 3.76, 22.368], [7.861, 2.011, 21.26], [1.961, 2.161, 16.516], [8.071, 5.642, 19.163], [1.496, 3.762, 20.977], [4.33, 0.78, 14.562], [3.797, 7.42, 14.229], [9.273, 7.261, 20.771], [6.745, 0.26, 20.973], [3.823, 3.979, 17.067], [0.021, 10.388, 17.812], [1.048, 0.401, 16.281], [0.02, 3.762, 22.365], [5.651, 7.206, 15.197], [2.609, 5.514, 21.26], [1.165, 5.514, 22.784], [9.277, 0.266, 20.775], [3.236, 10.462, 16.781], [4.023, 7.259, 20.776], [6.418, 2.008, 22.786], [3.566, 9.332, 14.843], [6.626, 3.819, 17.892], [2.779, 8.966, 19.116], [8.694, 0.123, 18.473], [8.844, 4.385, 16.399], [1.525, 9.455, 14.944], [8.501, 9.27, 13.529], [5.84, 4.901, 11.933], [0.02, 7.261, 22.357], [2.566, 5.37, 19.045], [1.492, 7.262, 20.965], [3.976, 9.01, 22.732], [7.859, 9.01, 21.252], [6.826, 7.165, 18.583], [5.32, 5.206, 15.011], [6.743, 7.261, 20.965], [1.167, 9.008, 22.782], [8.657, 3.788, 18.611], [9.224, 9.012, 22.728], [3.974, 5.514, 22.738], [8.042, 1.958, 19.155], [7.068, 0.422, 14.748], [5.25, 5.833, 18.894], [0.181, 7.932, 13.309], [2.84, 2.394, 19.139], [3.453, 1.776, 12.868], [3.092, 5.348, 15.056], [9.965, 6.317, 14.793], [6.194, 9.525, 12.309], [1.807, 3.653, 11.055], [10.455, 3.176, 18.29]]}, "structure_after_r2SCAN": {"cell_angstrom": [10.5, 10.5, 28.0], "elements": "O O Si O O O O Si Si O O Si O O O Si O O Si Si Si O O Si O O O Si O O Si Si O O O O O Si Si O O O Si Si O O Si O O Si O O O O O O O O O Si O Si Si O O O O Si Si O O Si Hf O O O Hf Hf O O O Hf O Hf O Hf Hf O O Hf Hf O O O O Hf O O O O Hf Hf O Hf Hf O O O O O O O O O Hf Hf Hf Hf O O O O O Hf O O Hf O O O O Hf O O O Hf Hf O O O Hf O O O La O La O Dy Dy O O O O", "tags": "1000101110101100011011011111001100111011010100010001010111100101000010001122121211112122222221222112121221121122111212221221111111121222112212211111111111", "positions_angstrom": [[1.903, 1.065, 10.546], [0.514, 7.755, 8.008], [7.578, 5.099, 6.047], [5.448, 2.96, 7.401], [9.876, 2.424, 10.624], [6.96, 9.418, 5.83], [10.406, 8.452, 11.128], [8.387, 2.049, 11.205], [3.027, 0.314, 9.544], [1.35, 4.02, 5.462], [3.458, 6.788, 16.572], [0.034, 3.964, 6.447], [0.793, 1.799, 12.714], [6.581, 7.154, 13.481], [3.249, 5.728, 5.693], [6.077, 6.374, 8.301], [7.47, 6.648, 5.473], [9.613, 6.499, 9.497], [0.885, 2.238, 11.115], [3.808, 7.034, 6.457], [5.748, 3.452, 11.084], [7.334, 3.169, 10.772], [5.039, 7.69, 5.628], [9.996, 2.086, 13.735], [1.351, 5.837, 12.569], [7.84, 0.648, 10.616], [5.135, 2.256, 11.942], [5.002, 6.064, 11.148], [6.71, 7.757, 7.734], [0.316, 5.029, 7.638], [8.047, 0.038, 9.133], [4.554, 9.173, 11.711], [4.504, 6.445, 7.831], [2.979, 3.756, 7.534], [9.98, 1.025, 14.924], [4.176, 10.07, 10.405], [8.616, 1.874, 12.831], [4.164, 3.02, 8.358], [9.181, 7.892, 10.262], [10.036, 3.613, 14.202], [4.05, 3.232, 5.21], [1.655, 5.916, 9.751], [5.555, 2.891, 5.795], [9.934, 4.76, 15.384], [9.461, 0.794, 8.641], [3.743, 1.508, 8.766], [9.966, 0.881, 7.111], [8.467, 8.99, 9.245], [0.534, 10.145, 6.799], [2.902, 4.169, 5.943], [2.411, 9.718, 8.538], [5.987, 6.219, 9.863], [6.595, 4.036, 5.283], [3.561, 5.37, 11.233], [0.008, 2.388, 6.835], [3.397, 9.665, 12.733], [7.976, 7.6, 11.357], [4.603, 7.602, 11.431], [5.323, 9.029, 15.407], [0.559, 6.25, 8.649], [9.084, 4.483, 5.881], [7.284, 8.327, 12.629], [1.488, 8.949, 7.453], [4.826, 3.644, 9.717], [8.576, 0.774, 6.301], [6.12, 1.372, 5.62], [6.996, 5.216, 7.582], [7.029, 0.372, 6.556], [1.973, 5.26, 11.218], [2.605, 8.134, 6.567], [6.599, 0.377, 8.18], [6.583, 7.89, 6.109], [3.924, 10.17, 18.528], [5.89, 2.435, 15.429], [6.082, 5.356, 22.685], [1.163, 0.108, 20.879], [4.496, 3.548, 18.725], [2.274, 8.855, 21.161], [6.657, 6.436, 16.602], [8.94, 3.607, 20.68], [7.616, 0.109, 16.72], [3.829, 1.959, 16.006], [3.136, 3.089, 14.385], [6.536, 4.204, 15.938], [3.64, 1.858, 22.649], [1.494, 3.526, 17.879], [-0.313, 0.105, 22.266], [3.693, 0.109, 20.685], [8.888, 1.858, 22.64], [2.277, 1.858, 21.17], [7.524, 5.356, 21.157], [8.887, 5.361, 22.636], [6.083, 8.851, 22.685], [4.966, 8.46, 18.41], [0.831, 1.856, 22.693], [4.938, 0.102, 22.27], [3.69, 3.605, 20.686], [7.608, 8.746, 18.997], [4.696, 1.539, 17.962], [6.409, 3.604, 20.878], [3.331, 6.951, 18.489], [4.937, 7.103, 22.263], [0.87, 4.728, 16.192], [4.938, 3.604, 22.271], [7.526, 1.855, 21.163], [1.734, 2.016, 16.44], [7.764, 5.481, 19.074], [1.16, 3.606, 20.88], [4.162, 0.662, 14.504], [3.598, 7.314, 14.15], [8.937, 7.105, 20.674], [6.41, 0.104, 20.876], [3.557, 3.844, 17.001], [-0.194, 10.233, 17.754], [0.842, 0.248, 16.235], [-0.315, 3.606, 22.268], [5.444, 7.067, 15.064], [2.274, 5.358, 21.163], [0.829, 5.358, 22.687], [8.941, 0.11, 20.678], [3.011, 10.318, 16.689], [3.688, 7.103, 20.679], [6.082, 1.852, 22.689], [3.374, 9.225, 14.774], [6.35, 3.682, 17.803], [2.478, 8.822, 19.011], [8.476, -0.033, 18.416], [8.601, 4.249, 16.295], [1.326, 9.309, 14.876], [8.351, 9.124, 13.529], [5.814, 4.872, 11.911], [-0.315, 7.105, 22.26], [2.268, 5.224, 18.963], [1.156, 7.106, 20.868], [3.64, 8.854, 22.635], [7.524, 8.855, 21.155], [6.548, 7.017, 18.488], [5.074, 5.072, 14.93], [6.408, 7.105, 20.868], [0.832, 8.853, 22.685], [8.374, 3.623, 18.535], [8.889, 8.856, 22.631], [3.638, 5.358, 22.641], [7.757, 1.796, 19.065], [6.864, 0.303, 14.698], [4.962, 5.694, 18.811], [0.04, 7.825, 13.322], [2.514, 2.233, 19.059], [3.331, 1.677, 12.802], [2.842, 5.232, 14.947], [9.721, 6.193, 14.737], [6.078, 9.462, 12.281], [1.723, 3.607, 11.06], [10.166, 3.019, 18.175]]}, "notes_on_the_results": {"known_limit": "Where our DFT code holds a lanthanide's 4f shell in the core, it uses pslibrary's PAW files with an added f projector. That projector was set by agreement with VASP, so a repeat in VASP isn't wholly independent. "}, "run_times": ["melt and quench of 2 cells with the learned potential PET-MAD, 64 runs (154 atoms): 1,974 to 5,751 s each on 4 vCPUs (AMD EPYC, Intel Xeon).", "r²SCAN relaxation in our DFT code, 128 runs (154 atoms): 101 to 719 s each on 16 vCPUs (AMD EPYC, Intel Xeon).", "HSE06 single point in our DFT code, 4 runs (154 atoms): 476 to 935 s each on 16 vCPUs (AMD EPYC, Intel Xeon)."]}